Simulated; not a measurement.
{"formula": "ZrAuIn", "space_group": "F-43m", "property": "point defect", "of": {"defect": "interstitial H"}, "method": {"name": "HSE06 supercell at one k-point, with the atoms held where r²SCAN left them after a search in PBEsol, and corrected for its size", "program": "VASP 6.6.1, with our DFT code for the band gap and the permittivities, and pydefect 0.10.1 for the correction", "known_error": "Hydrogen's levels were 0.09 eV from measured ones on average in eight semiconductors."}, "notes": ["Charges from +1 to −1 were calculated, in a supercell of 48 atoms whose images lie 11.2 Å apart. There, at one mean-value k-point, away from Γ, VASP relaxed nine defect structures with PBEsol, and then, with r²SCAN, the best at each charge that the defect held. A relaxation stops, often at its first step in the second functional, once it is predicted to gain under 4 meV more in the first or 8 meV in the second, and that gain is counted. One that runs out of steps may have up to 50 meV left. The size correction (after Kumagai and Oba) uses a static permittivity of 24.", "Only its likeliest places were calculated, so a lower one may have been missed. Only the nearest neighbours are listed, so longer bonds may be left out.", "The remaining notes are on the crystal's structure and ground state.", "In an intermetallic compound, boride, carbide or silicide of a transition metal, the gap in r²SCAN can be too wide as well as too narrow.", "With spin–orbit coupling a gap in r²SCAN is usually too narrow, so it needn't be nearer the real one than the gap without."], "caution": "Some of these results are doubtful; see the notes after them.", "structure": {"cell": {"a": 6.467}, "sites": [["Zr", "4a", 0, 0, 0], ["Au", "4c", 0.25, 0.25, 0.25], ["In", "4b", 0.5, 0.5, 0.5]], "relaxed_in": "r²SCAN", "starting_structure": "a calculated one from the Materials Project"}, "values": {"host_band_gap_eV": 0.68, "stable_charges": [1, -1], "further_charges_may_be_stable": true, "transition_levels": [{"charges": "+1/-1", "above_valence_band_eV": 0.62, "below_conduction_band_eV": 0.06}]}, "ground_state": {"method": "r²SCAN", "program": "our DFT code", "energy_above_hull_meV_per_atom": 0, "magnetic_order": "none"}, "notes_on_the_results": {"notes": ["VASP then ran HSE06 on three of the defect's structures and on the perfect cell, with the atoms held. Those are the states that were stable in r²SCAN or might become so, and the hybrid hasn't tested any other charge. The valence-band top is the perfect cell's highest level, moved by r²SCAN's step from its k-point to the true top, and the gap of 0.7 eV is HSE06's by our DFT code. These values leave out spin–orbit coupling, which narrows the ground state's gap by 0.12 eV.", "As the Fermi level rises through the gap, the defect's charge goes from +1 to −1. (+1/−1) lies 0.62 eV above the valence-band top and 0.06 eV below the conduction-band bottom. It takes more than one electron at once, but there the charge 0 lies 0.05 eV higher by a hydrogen-like estimate, so near that a negative U isn't shown.", "Counting from the valence-band top, the study from r²SCAN's energies, in the same gap, has (+1/0) shallow, under 0.01 eV from the conduction-band bottom by a hydrogen-like model.", "At a charge of +1, it has 1 Au at 1.81 Å. At a charge of −1, it has 4 Zr at 2.56 to 2.77 Å and 4 In at 2.78 to 2.96 Å.", "In HSE06 some of the charge is in a band at a charge of 0, so that state is left out.", "These further numbers aren't settled. A state at a charge of 0 isn't counted, since some of the charge is in a band. If it is counted, then by HSE06's own states, at +1, 0 and −1, (+1/0) lies 0.08 eV below the conduction-band bottom, and (0/−1) lies 0.04 eV below the conduction-band bottom. The energy of so spread an electron depends on the cell. At its one k-point, the perfect crystal's lowest empty level lies 0.16 eV above the conduction-band bottom, and the electron gains up to 0.12 eV by exchange with itself.", "A charge of 0 came out stable in r²SCAN, and here its energy is only an estimate, so the level that skips it may be false.", "The level (+1/−1) lies so near the conduction-band bottom that the charge −1 may not be stable."]}, "run_times": {"this_property": ["Our DFT code, r²SCAN single point (3 atoms, 5×5×5 k-mesh): 4 s on 4 vCPUs (AMD EPYC).", "Our DFT code, HSE06 single point with band energies (3 atoms, 6×6×6 k-mesh, bands at 1 k-point): 14 s on 16 vCPUs (AMD EPYC).", "Our DFT code, r²SCAN single point with band energies (3 atoms, 7×7×7 k-mesh, bands at 4 k-points): 5 s on 4 vCPUs (AMD EPYC).", "Our DFT code, r²SCAN DFPT Γ-point phonons, permittivity and Born charges with their ground state (3 atoms, 8×8×8 k-mesh, further k-points of its own for the field's response): 15 s on 4 vCPUs (Intel Xeon 6975P-C).", "pydefect, finite-size charge corrections, 11 runs: 2 to 3 s each on 4 vCPUs (AMD EPYC), summing to 23 s.", "Its runs, timed or not, include those on the perfect crystal, and the semilocal search for the defect's structures."]}}